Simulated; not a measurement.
{"formula": "MgAl2TiO6", "space_group": "R3", "property": "spin–orbit splittings at the band edges", "method": {"name": "r²SCAN with spin–orbit coupling", "program": "dft", "known_error": "In our tests on 11 semiconductors with no atom heavier than tellurium, r²SCAN's split-off energies were typically 5% under the measured ones (in Carrier and Wei, arXiv:cond-mat/0403409), while its gaps are usually too narrow, and its spin splittings have had only one test against measurement (Sakano et al., arXiv:1205.3005)."}, "notes": ["The bands, and so the gap, were made self-consistent with spin–orbit coupling, with no atom moved.", "Coordinates of k are in the reciprocal axes of the conventional cell.", "The remaining notes are on the crystal's structure and ground state.", "In a wide-gap oxide of Ti, V, Nb, Ta, Mo or W, the gap in r²SCAN is typically 0 to 15% below the measured edge of absorption, by our tests."], "values": {"r²SCAN_gap_without_the_coupling_eV": 3.9, "r²SCAN_gap_with_the_coupling_eV": 3.89, "valence_top_at": "near k = (0, 0, 0.5)", "conduction_bottom_at": "near k = (0.58, −0.16, 0.21)", "valence_spin_splitting_meV": 24, "conduction_spin_splitting_meV": 7}, "structure": {"cell": {"a": 4.918, "c": 13.263}, "sites": [["Mg", "3a", 0, 0, 0], ["Al", "3a", 0, 0, 0.2132], ["Al", "3a", 0, 0, 0.7088], ["Ti", "3a", 0, 0, 0.5036], ["O", "9b", 0.03, 0.3474, 0.7814], ["O", "9b", 0.0552, 0.7004, 0.2782]], "relaxed_in": "r²SCAN", "starting_structure": "a calculated one from the Alexandria database"}, "ground_state": {"method": "r²SCAN", "program": "dft", "energy_above_hull_meV_per_atom": 46, "magnetic_order": "none"}, "notes_on_the_results": {"notes": ["Without the coupling, neither edge is a threefold level that lies clear of the other bands, so no split-off energy is given.", "Spins at the valence edge: the band's two branches lie 24 meV apart, with their spins along [0 0 1]. The edge is a valley away from the k-points at which time reversal makes them meet, so it has no linear coefficient. Of such points the band comes nearest to the edge at Γ, 12 meV lower, near which its branches part by 2αk, with α of 0.15 eV Å along [0 0 1] and next to nothing across it.", "Spins at the conduction edge: the band's two branches lie 7.0 meV apart. The edge is a valley away from the k-points at which time reversal makes them meet, so it has no linear coefficient."]}, "run_times": {"this_property": ["r²SCAN+SOC single point with band energies (10 atoms, 100 k-points, with a search for the band edges over many further k-points): 11 s on 16 vCPUs (AMD EPYC)."]}}